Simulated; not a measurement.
{"formula": "Mg16PtAl12", "space_group": "Cm", "property": "relaxed structure and formation energy", "method": {"name": "r²SCAN", "program": "dft", "known_error": "On alloys and other crystals with few anions or none in our tests, it missed measured formation enthalpies by 0.05 eV per atom and volumes by 1.5% on average. Its competing phases and elements may have used any of our builds. Put on one zero, their energies agreed within 0.13 meV per atom in nine of ten, but about one magnetic run in fifty ended in another state."}, "notes": ["A learned potential took the relaxation's first steps, and DFT finished it. No distortion of lower symmetry was looked for, except any that an order of spins or orbitals brings, so the crystal may be unstable against one.", "The values with spin–orbit coupling rest on a further run, with no atom moved. All the others leave it out.", "The hull is built from a list of measured and predicted phases of these elements, in the same method. Most of those were relaxed by a learned potential and then loosely by DFT, which in a few left the potential's cell as it was.", "In our tests the cohesive energies of 22 transition metals missed by 0.4 eV per atom on average, and a compound carries its elements' errors in proportion.", "The states at the Fermi level are averaged over about 0.1 eV.", "A label such as Mg1 counts that element's sites, in the structure's order.", "The formation energy is relative to hcp Mg, fcc Pt and fcc Al.", "The relaxed crystal is itself among the listed phases, one from the Materials Project."], "caution": "Some of these results are doubtful; see the notes after them.", "structure": {"cell": {"a": 10.401, "b": 14.549, "c": 8.979, "beta": 124.53}, "sites": [["Mg", "2a", 0, 0, 0], ["Mg", "2a", 0.0136, 0, 0.3582], ["Mg", "2a", 0.3163, 0, 0.0559], ["Mg", "2a", 0.3926, 0, 0.6856], ["Mg", "4b", 0.0231, 0.3108, 0.6632], ["Mg", "4b", 0.052, 0.3746, 0.3685], ["Mg", "4b", 0.2063, 0.2016, 0.0309], ["Mg", "4b", 0.3315, 0.3245, 0.3571], ["Mg", "4b", 0.3514, 0.3408, 0.7526], ["Mg", "4b", 0.4511, 0.1538, 0.9523], ["Pt", "2a", 0.6878, 0, 0.7109], ["Al", "2a", 0.6484, 0, 0.1807], ["Al", "2a", 0.8246, 0, 0.5456], ["Al", "4b", 0.0008, 0.1888, 0.1661], ["Al", "4b", 0.102, 0.0937, 0.7138], ["Al", "4b", 0.1899, 0.1859, 0.5324], ["Al", "4b", 0.2341, 0.4077, 0.9852], ["Al", "4b", 0.2675, 0.0916, 0.3334]], "relaxed_in": "r²SCAN", "before_relaxation": {"source": "a calculated one from the Materials Project", "space_group": "Cm", "cell": {"a": 10.452, "b": 14.579, "c": 9.043, "beta": 123.98}, "sites": [["Mg", "2a", 0, 0, 0], ["Mg", "2a", 0.0153, 0, 0.3582], ["Mg", "2a", 0.3158, 0, 0.0542], ["Mg", "2a", 0.395, 0, 0.6824], ["Mg", "4b", 0.0227, 0.3101, 0.6614], ["Mg", "4b", 0.0517, 0.3756, 0.3663], ["Mg", "4b", 0.2052, 0.2018, 0.0282], ["Mg", "4b", 0.3313, 0.3247, 0.3551], ["Mg", "4b", 0.352, 0.3408, 0.7511], ["Mg", "4b", 0.4492, 0.153, 0.9485], ["Pt", "2a", 0.6885, 0, 0.7088], ["Al", "2a", 0.6467, 0, 0.1782], ["Al", "2a", 0.8265, 0, 0.5426], ["Al", "4b", 0.001, 0.189, 0.1655], ["Al", "4b", 0.1018, 0.093, 0.713], ["Al", "4b", 0.1896, 0.1853, 0.5304], ["Al", "4b", 0.2332, 0.4072, 0.9841], ["Al", "4b", 0.2668, 0.0918, 0.3313]]}}, "values": {"formation_energy_eV_per_atom": -0.099, "energy_above_hull_meV_per_atom": 27, "cohesive_energy_eV_per_atom": 2.73, "band_gap_eV": 0.0, "states_at_fermi_level_per_eV_per_atom": 0.33, "unenhanced_sommerfeld_coefficient_mJ_per_K2_per_mol_of_atoms": 0.79, "density_g_per_cm3": 2.69, "volume_Å3_per_atom": 19.3, "magnetic_order": "none", "formation_energy_with_spin_orbit_eV_per_atom": -0.097, "band_gap_with_spin_orbit_eV": 0.0, "states_at_fermi_level_with_spin_orbit_per_eV_per_atom": 0.34, "dimensions_of_bonding": 3, "is_polar": true, "nearest_neighbours_Å": {"Pt–Al": 2.57, "Al–Al": 2.64, "Mg–Pt": 2.77, "Mg–Al": 2.82, "Mg–Mg": 2.97}, "neighbours": {"Mg1": "1 Pt at 2.78 Å, 6 Mg (4 at 2.97 to 3.14 and 2 at 3.55 Å) and 9 Al at 3.01 to 3.56 Å", "Mg2": "12 Al at 3.08 to 3.23 Å and 4 Mg (1 at 3.14, 2 at 3.18 and 1 at 3.32 Å)", "Mg3": "5 Al (2 at 2.92, 1 at 2.97 and 2 at 3.11 Å) and 7 Mg at 3.03 to 3.11 Å", "Mg4": "1 Pt at 2.95 Å, 8 Al at 2.97 to 3.45 Å and 5 Mg (2 at 3.08, 2 at 3.13 and 1 at 3.32 Å)", "Mg5": "5 Al at 2.82 to 3.23 Å, 7 Mg at 2.98 to 3.21 Å and 1 Pt at 3.14 Å", "Mg6": "5 Al at 2.83 to 3.13 Å, 6 Mg at 2.98 to 3.31 Å and 1 Pt at 3.14 Å", "Mg7": "5 Al at 2.87 to 3.06 Å and 8 Mg at 3.02 to 3.55 Å", "Mg8": "7 Mg at 3.02 to 3.66 Å and 9 Al at 3.04 to 3.46 Å", "Mg9": "1 Pt at 2.77 Å, 5 Al at 2.84 to 3.14 Å and 7 Mg at 2.97 to 3.45 Å", "Mg10": "5 Al at 2.84 to 3.19 Å and 8 Mg at 3.05 to 3.56 Å", "Pt": "3 Al (1 at 2.57 and 2 at 2.60 Å) and 8 Mg at 2.77 to 3.14 Å", "Al1 and Al4": "3 Al at 2.64 to 2.74 Å and 8 Mg at 2.87 to 3.45 Å", "Al2 and Al6": "1 Pt at 2.57 to 2.60 Å, 3 Al at 2.68 to 2.74 Å and 8 Mg at 2.82 to 3.40 Å [distorted icosahedron]", "Al3 and Al5": "3 Al at 2.64 to 2.71 Å and 9 Mg at 2.84 to 3.46 Å [distorted icosahedron]", "Al7": "3 Al (1 at 2.67, 1 at 2.69 and 1 at 2.71 Å) and 8 Mg at 2.83 to 3.44 Å"}, "lowest_mixture_of_other_formulas": [{"formula": "Mg3Al2", "space_group": "P4_132", "share_of_atoms": 0.776, "formation_energy_eV_per_atom": -0.018, "structure_is_from": "OQMD"}, {"formula": "Mg2PtAl3", "space_group": "P6_3/mmc", "share_of_atoms": 0.207, "formation_energy_eV_per_atom": -0.542, "structure_is_from": "Alexandria"}, {"formula": "Mg", "share_of_atoms": 0.017}], "energy_above_that_mixture_meV_per_atom": 27}, "notes_on_the_results": {"notes": ["Learned potentials relaxed some other structures of this formula and put them higher, and DFT didn't calculate them, so one may still be lower. The nearest is in space group R3m, and is estimated to lie about 20 meV per atom higher.", "No moments survive from a start with parallel spins."]}, "run_times": {"relaxation_and_ground_state": ["The learned potential PET-MAD, first guess at the structure, which DFT may not use (29 atoms): 11 s on 4 vCPUs (AMD EPYC).", "r²SCAN single point, 4 runs (29 atoms): from 23 s (4×4×4 k-mesh, light settings) to 63 s (4×4×4 k-mesh, spin-polarised, light settings) on 16 vCPUs (Intel Xeon), summing to 2.6 min.", "r²SCAN relaxation, 2 runs (29 atoms): 42 s (72 k-points, 5 steps) and 1.8 min (180 k-points, 4 steps) on 16 vCPUs (Intel Xeon).", "r²SCAN single point with band energies (29 atoms, 90 k-points, bands at 156 k-points): 98 s on 16 vCPUs (Intel Xeon).", "r²SCAN single point with density of states (29 atoms, 32 k-points, 256-point k-mesh for the density of states): 59 s on 16 vCPUs (Intel Xeon).", "r²SCAN+SOC single point with density of states (29 atoms, 32 k-points, 256-point k-mesh for the density of states): 3.3 min on 16 vCPUs (Intel Xeon).", "Together these used 3.0 vCPU-hours."]}}